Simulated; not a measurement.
{"formula": "MgCd2S3", "space_group": "Imm2", "property": "point defect", "of": {"defect": "Cd vacancy"}, "method": {"name": "r²SCAN supercell at one k-point, searched from several starting structures in PBEsol, corrected for its size, and set against HSE06's band edges", "program": "VASP 6.6.1, with our DFT code for the band edges and the permittivity, and pydefect 0.10.1 for the correction", "known_error": "This sort of defect wasn't checked systematically, but donors' levels deeper than 0.1 eV were 0.4 eV from measured ones on average, and anion vacancies' 0.6 eV, and localised holes were up to 0.8 eV too deep; formation energies were 0.5 eV off for Schottky and Frenkel pairs, nearly all in halides, and a like calculation of neutral oxygen vacancies was 0.8 eV off."}, "notes": ["Charges from +4 to −2 were calculated, in a supercell of 48 atoms whose images lie 10.1 Å apart. There, at one mean-value k-point, away from Γ, VASP relaxed 50 defect structures with PBEsol, and then, with r²SCAN, the best at each charge that the defect held. A relaxation stops, often at its first step in the second functional, once it is predicted to gain under 4 meV more in the first or 8 meV in the second, and that gain is counted. One that runs out of steps may have up to 50 meV left. The size correction (after Kumagai and Oba) uses a static permittivity of 7.9 to 8.0 by axis.", "The remaining notes are on the crystal's structure and ground state.", "The gap in r²SCAN is typically 20 to 30% too narrow, by our tests."], "caution": "Some of these results are doubtful; see the notes after them.", "structure": {"cell": {"a": 4.107, "b": 12.308, "c": 5.796}, "sites": [["Mg", "2a", 0, 0, 0], ["Cd", "4d", 0, 0.3347, 0.0031], ["S", "2b", 0, 0.5, 0.2676], ["S", "4d", 0, 0.162, 0.2444]], "relaxed_in": "r²SCAN", "starting_structure": "a calculated one from the Alexandria database"}, "values": {"host_band_gap_eV": 2.78, "stable_charges": [3, 2, -1, -2], "further_charges_may_be_stable": true, "transition_levels": [{"charges": "+3/+2", "above_valence_band_eV": 0.01, "below_conduction_band_eV": 2.77}, {"charges": "+2/-1", "above_valence_band_eV": null, "below_conduction_band_eV": null}, {"charges": "-1/-2", "above_valence_band_eV": 1.62, "below_conduction_band_eV": 1.16, "kind": "hole localised at the defect"}], "formation_energy_with_fermi_level_at_valence_band_top_eV": {"+4": 1.27, "+3": 1.25, "+2": 1.25, "+1": 2.42, "0": 2.88, "-1": 3.65, "-2": 5.27}, "formation_energy_with_fermi_level_in_mid_gap_eV": 2.26, "growth_for_these_energies": {"favours_the_defect": "most", "chemical_potentials_from_elements_at_0_K_eV": {"Cd": -1.62}, "in_equilibrium_with": ["the phases into which the crystal would decompose, in its place", "elemental S", "solid CdS from the Materials Project"]}, "opposite_growth": {"chemical_potentials_from_elements_at_0_K_eV": {"Cd": 0.0}, "in_equilibrium_with": ["the phases into which the crystal would decompose, in its place", "elemental Cd"], "adds_to_formation_energy_eV": 1.62}, "unpaired_electrons": {"+3": 1, "+2": 0, "-1": 1, "-2": 0}, "capture_of_a_carrier": {"charge_before": 2, "captures": "electron", "zero_phonon_line_eV": 1.61, "relaxation_energy_eV": 1.21, "mean_phonon_energy_meV": 28, "huang_rhys_factor": 43.8, "classical_barrier_to_nonradiative_capture_eV": 0.03, "emission_peak_if_radiative_eV": null, "emission_width_at_300_K_eV": null}}, "ground_state": {"method": "r²SCAN", "program": "our DFT code", "energy_above_hull_meV_per_atom": 12, "magnetic_order": "none"}, "notes_on_the_results": {"notes": ["Aligned by the mean electrostatic potential, HSE06's valence-band top lies 0.40 eV below r²SCAN's, and its conduction-band bottom 0.14 eV above r²SCAN's, whose gap is 2.24 eV with the supercell's settings. Unless it is said below, a deep level stays put while those edges move, so its depth changes by that edge's shift.", "The level (+2/−1) isn't settled, since if the localised hole comes out too deep, it comes out too near the valence band. The crossing (+2/−2) doesn't depend on that, and lies 1.01 eV above the valence-band top. At the level (−1/−2) the hole is localised on a single S (one with 2 Cd and 1 Mg neighbours). Its energy is taken from the orbital that it empties, in the distorted cell with that orbital filled, since r²SCAN would spread it out, and moves with the valence-band top from r²SCAN to HSE06.", "At a charge of −2, its 4 nearest S (at first 2.54 Å away) move about 0.1 Å inwards. At a charge of +2, one S atom nearby moves 2.5 Å, into the empty site, and then has 2 S at 2.10 Å. At a charge of +3, with one unpaired electron and 78% of the atoms' spin on two S, one S atom nearby moves 2.7 Å, into the empty site, and then has 2 S at 2.07 to 2.10 Å. At a charge of −1 the defect has the localised hole. 78% of its orbital is on one S. The S's bond to Mg, of 2.38 Å, lengthens by 0.10 Å, and its 2 bonds to Cd, of 2.48 Å, lengthen by 0.11 Å. The S moves 0.38 Å relative to those neighbours.", "At a charge of +4 it or the atoms near it can rearrange, but the best such structure that was found misses being stable by 0.03 eV where it comes nearest: one S atom nearby moves 2.2 Å, into the empty site, and then has 2 S at 1.98 to 2.12 Å, while one other S atom moves 2.2 Å towards the site, and 4 atoms have between them formed 3 S–S bonds of 1.98 to 2.12 Å.", "These energies put the crystal 12 meV per atom above its competing phases of other formulas, which is within the functional's error, so it is taken as level with them, which narrows the chemical potentials' range or fixes them.", "At a charge of +2 the defect can capture an electron from the conduction-band bottom, which frees 1.61 eV. The atoms then move, by 6.9 amu^½ Å in mass-weighted distance, and give 1.21 eV to phonons, so the emission peaks at 0.40 eV. Of that relaxation, 0.16 eV is the correction for the cell's size, mostly for the ions' polarisation beyond it. The motion and its forces are only those within the cell. By the forces that set off that motion, the phonons' mean energy is 28 meV, and so the Huang–Rhys factor is 44. That makes the band 0.43 eV wide at half its height in the cold, and 0.62 eV at 300 K. The two states' parabolas cross 0.03 eV up, which is the classical barrier to capture without light. Any error in HSE06's gap passes into these energies. This capture is at the level (+2/+1), 1.17 eV above the valence-band top and 1.61 eV below the conduction-band bottom. That isn't among the levels above, since the state at a charge of +1 misses being stable by 0.37 eV where it comes nearest. In that state, with one unpaired electron and 80% of the atoms' spin on two S, one S atom nearby moves 2.7 Å, into the empty site, and then has 1 S at 2.08 Å. Stiff modes rule the phonons' mean energy, so the Huang–Rhys factor is a lower bound. By these energies so much of what the capture frees goes to phonons that it would hardly give light, so its peak and width are only for information. In our tests in GaN, this method's emission peaks were 0.15 to 0.9 eV too low.", "At a charge of 0 or above, the vacancy's holes can bond the anions around it in many ways. So further starting structures brought those anions together, or moved one towards the empty site. The most promising new structures, if any, were also relaxed in r²SCAN, and count where it finds them clearly lower. A still lower one isn't ruled out. That near the valence-band top, and at so high a charge, (+3/+2) may not lie in the gap at all, given the error of the correction for the cell's size.", "With the Fermi level at the valence-band top, Mg on Cd's site and a distant vacancy of Mg together cost 0.6 eV less, so there this vacancy may turn into such a pair.", "These numbers aren't settled, and are only for information. Counted from the valence-band top, the runs put the level (+2/−1) at 0.80 eV.", "With the Fermi level less than 0.14 eV below the conduction-band bottom its energy is below zero, so it would form until it had pushed the Fermi level back.", "The size correction reaches 2.7 eV, so the energy at a charge of +4 is less sure. The level (+3/+2) lies inside r²SCAN's own valence band, and would leave the gap if it moved with that edge to HSE06's. Only the nearest neighbours are listed, so longer bonds may be left out. HSE06 often makes so wide a gap too narrow, by a few tenths of an eV or, in the widest, by over 2 eV, so levels may lie further from one edge or both than is given, and one just inside the true gap may be missed. The edges' error also passes into the formation energies of charged states, and of those with a shallow or localised carrier.", "Another form of this crystal is 5 meV per atom lower, so this one may be unstable to a distortion that this supercell can't hold."]}, "run_times": {"this_property": ["Our DFT code, r²SCAN single point (6 atoms, 64 k-points): 7 s on 4 vCPUs (AMD EPYC).", "Our DFT code, HSE06 single point (6 atoms, 72 k-points): 27 s on 16 vCPUs (AMD EPYC).", "Our DFT code, r²SCAN single point with band energies (6 atoms, 135 k-points, bands at 4 k-points): 7 s on 4 vCPUs (AMD EPYC).", "Our DFT code, r²SCAN DFPT Γ-point phonons, permittivity and Born charges with their ground state (6 atoms, 120 k-points, further k-points of its own for the field's response): 30 s on 16 vCPUs (AMD EPYC).", "pydefect, finite-size charge corrections, 54 runs: 1 to 5 s each on 4 vCPUs, summing to 2.3 min.", "Its runs, timed or not, include those on the perfect crystal, and any on an element, but not those behind its hull of competing phases."]}}